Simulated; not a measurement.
{"formula": "Lu6Mn23", "space_group": "Fm-3m", "property": "Bader charges", "method": {"name": "r²SCAN, with Bader's analysis of the density", "program": "our DFT code", "known_error": "In our tests on over 100 crystals, our DFT code's and VASP's mean charges of an element differed by 0.01 e in the median, and by about 0.3 e at most, in perchlorates, where our DFT code's match a calculation with all the electrons."}, "notes": ["Sites are numbered by element in the order of the structure's list, and are given only where an element's atoms differ by 0.05 e or more.", "A Bader charge is not an oxidation state: in a salt it's usually smaller, and in an alloy it also counts how the atoms share the space.", "Our own script averages the atoms' charges, and gives any maximum of the density on a bond between two like atoms of a non-metal or metalloid to those atoms.", "Electrons between the atoms, as in an electride, count as an atom's unless the density has a maximum there.", "The remaining notes are on the crystal's structure and ground state.", "r²SCAN can give a metal moments that are too large, or that the real one lacks, and can choose the wrong order.", "r²SCAN's large moments on Mn made several metals' volumes over 5% too large in our tests."], "structure": {"cell": {"a": 12.538}, "sites": [["Lu", "24e", 0.2975, 0, 0], ["Mn", "4a", 0, 0, 0], ["Mn", "24d", 0, 0.25, 0.25], ["Mn", "32f", 0.1192, 0.1192, 0.1192], ["Mn", "32f", 0.3232, 0.3232, 0.3232]], "relaxed_in": "r²SCAN", "starting_structure": "a calculated one from the Materials Project"}, "values": {"mean_charges_e": {"Lu": 1.27, "Mn": -0.33}, "charges_of_unlike_sites_e": {"Mn1": -0.55, "Mn2": -0.52, "Mn3": -0.1, "Mn4": -0.39}, "mean_basin_volumes_Å3": {"Lu": 18.3, "Mn": 16.7}}, "ground_state": {"method": "r²SCAN", "program": "our DFT code", "energy_above_hull_meV_per_atom": 0, "magnetic_order": "ferrimagnetic"}, "run_times": {"this_property": ["Our DFT code, r²SCAN single point with Bader charges (29 atoms, 6×6×6 k-mesh, spin-polarised): 99 s on 16 vCPUs (AMD EPYC)."]}}